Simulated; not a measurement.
{"formula": "AuS", "space_group": "C2/m", "property": "electric field gradients and quadrupole couplings", "method": {"name": "r²SCAN+rVV10", "program": "dft", "known_error": "These runs use's own PAW data, which differ from the ground state's."}, "notes": ["The gradients are for atoms at rest. Vzz is the tensor's principal value of largest size. A coupling is the size of eQVzz/h, for the isotope's tabulated quadrupole moment Q (Stone, IAEA, INDC(NDS)-0833, 2021). A site's number counts its element's sites in the structure's order.", "Spin–orbit coupling is left out, which can move the gradients at and beside Au. In our tests it moved some heavy elements' by next to nothing, and Bi's in Bi₂Se₃ by over half."], "caution": "The crystal's structure or ground state is in some doubt; see the notes after the results.", "values": {"sites": {"Au1": {"Vzz_1e21_V_per_m2": 22.7, "asymmetry": 0.45, "Vzz_axis": "at 89° to its shortest bond (to S)", "isotope": "197Au", "quadrupole_coupling_size_MHz": 300, "highest_NQR_line_MHz": 155}, "Au2": {"Vzz_1e21_V_per_m2": -46.2, "asymmetry": 0.11, "Vzz_axis": "towards a neighbouring S", "isotope": "197Au", "quadrupole_coupling_size_MHz": 612, "highest_NQR_line_MHz": 306}, "S1": {"Vzz_1e21_V_per_m2": -7.0, "asymmetry": 0.39, "isotope": "33S", "quadrupole_coupling_size_MHz": 11.7, "highest_NQR_line_MHz": 6.02}, "S2": {"Vzz_1e21_V_per_m2": -7.06, "asymmetry": 0.32, "isotope": "33S", "quadrupole_coupling_size_MHz": 11.8, "highest_NQR_line_MHz": 6.02}}}, "structure": {"cell": {"a": 12.129, "b": 3.518, "c": 8.175, "beta": 103.91}, "sites": [["Au", "4i", 0.0397, 0, 0.297], ["Au", "4i", 0.3551, 0, 0.9861], ["S", "4i", 0.3277, 0, 0.6941], ["S", "4i", 0.4057, 0, 0.2791]], "relaxed_in": "r²SCAN+rVV10", "starting_structure": "a calculated one from the Alexandria database"}, "ground_state": {"method": "r²SCAN+rVV10", "program": "dft", "energy_above_hull_meV_per_atom": 6, "magnetic_order": "none"}, "notes_on_the_results": {"notes": ["By Löwdin's projections in the DFT code, Au1's d orbitals hold 9.38 electrons, and dxy + dx²−y² − (dxz + dyz)/2 − dz² is −0.44, with z along the axis of Vzz; Au2's d orbitals hold 9.67 electrons, and dxy + dx²−y² − (dxz + dyz)/2 − dz² is +0.25, with z along the axis of Vzz. These counts move charge from anions to cations, so they compare only between sites with like neighbours, and to about 0.03 electron. A positive imbalance makes Vzz more positive, but uneven p orbitals, which aren't counted, often outweigh it.", "The gradient at Au1 and Au2 is less sure than the known error says. Those of linear gold(I) were 11 to 38% too small, and those of square-planar gold(III) up to 1.9 mm/s off, most of all where the measured one is near zero.", "The remaining notes are on the crystal's structure and ground state.", "The crystal lies 6 meV per atom above another structure of this formula, one from our own calculations in space group C2/m too but with its atoms arranged differently.", "In r²SCAN+rVV10, a gap as narrow as this crystal's is often half the real one, or less."]}, "run_times": {"this_property": ["r²SCAN+rVV10 single point with electric field gradients (8 atoms, 240 k-points): 16 s on 4 vCPUs (Intel Xeon).", "r²SCAN+rVV10 single point (8 atoms, 240 k-points): 24 s on 4 vCPUs (AMD EPYC).", "Together these used 2.7 vCPU-minutes."]}}